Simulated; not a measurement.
{"formula": "PdSiTe4", "space_group": "C2/m", "property": "plasma frequency and Fermi velocity", "method": {"name": "r²SCAN+rVV10", "program": "The DFT code and BoltzTraP2 26.3.1", "known_error": "In our tests on 28 metals, its plasma frequencies missed the measured ones by 13% in the median and were mostly too high, most of all in the magnets Fe and FeSn, at 1.7 and 2.6 times the measured."}, "notes": ["BoltzTraP2 interpolated the bands from 1031 irreducible k-points. The sums over the Fermi surface are at 300 K, without spin–orbit coupling. The plasma frequency is Drude's, unscreened. All electrons are taken to have one mean free path λ, which isn't calculated. Correlations that make electrons heavier are left out."], "values": {"plasma_frequency_eV": 1.72, "rms_fermi_velocity_1e5_m_per_s": 4.3, "resistivity_times_mean_free_path_1e-16_ohm_m2": 78.3, "lowest_plasma_frequency_eV": 1.63, "highest_plasma_frequency_eV": 1.85, "resistivity_times_mean_free_path_along_best_axis_1e-16_ohm_m2": 70.2, "resistivity_times_mean_free_path_along_worst_axis_1e-16_ohm_m2": 86.8}, "structure": {"cell": {"a": 12.182, "b": 3.923, "c": 6.682, "beta": 100.34}, "sites": [["Pd", "2a", 0, 0, 0], ["Si", "2d", 0, 0.5, 0.5], ["Te", "4i", 0.1279, 0, 0.3733], ["Te", "4i", 0.378, 0, 0.1274]], "relaxed_in": "r²SCAN+rVV10", "starting_structure": "a calculated one from the Alexandria database"}, "ground_state": {"method": "r²SCAN+rVV10", "program": "dft", "energy_above_hull_meV_per_atom": 34, "magnetic_order": "none"}, "notes_on_the_results": {"notes": ["The plasma frequency is 1.85 eV at 6° from a, 1.66 along b and 1.63 at 6° from the normal to the ab plane, with a root mean square of 1.72. On their own k-mesh, these sums have 0.16 states per eV and atom at the Fermi level.", "The resistivity times λ is 70.2 × 10⁻¹⁶ Ω m² at 12° from a, 79.7 at 12° from the normal to the ab plane and 86.8 along b, with a harmonic mean of 78.3."]}, "run_times": {"this_property": ["r²SCAN+rVV10 single point with band energies, 5 runs (6 atoms, 300 k-points): from 9 s (bands at 153 k-points) to 17 s (bands at 1,031 k-points) on 16 vCPUs (AMD EPYC), summing to 60 s.", "BoltzTraP2, band interpolation and Boltzmann transport, 3 runs (6 atoms, 5 bands): from 3 s (153 irreducible k-points) to 7 s (1,031 irreducible k-points) on 4 vCPUs (AMD EPYC), summing to 14 s.", "Together these used 17 vCPU-minutes."]}}